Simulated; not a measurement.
{"material": "amorphous Zr₆₇W₂₈Si₅", "nominal_atomic_percent": {"Si": 5.0, "W": 28.0, "Zr": 67.0}, "how_its_cells_were_made": "The learned potential PET-MAD-S 1.6 cooled 6 melts of about 100 atoms (starting temperature 2600 to 3000 K) at 29 to 33 K/ps, with its pressure corrected to DFT's, to 45% of their starting temperature, and then to 300 K in a few ps. VASP, in r²SCAN at one k-point, without spin, then relaxed each glass's atoms and volume at 0 K. So fast a quench leaves more disorder than a real glass has, and the composition may really crystallise or unmix.", "cell": "Number 3 of 5. One cell's values scatter about the glass's.", "atoms_in_the_cell": {"Si": 5, "W": 28, "Zr": 67}, "structure": {"method": "A learned potential's quench, relaxed in r²SCAN by VASP.", "cubic_cell_side_angstrom": 12.762, "positions_angstrom": {"Si": [[4.52, 11.22, 9.23], [0.5, 1.86, 4.97], [7.29, 11.64, 1.07], [9.38, 7.99, 8.52], [12.51, 10.71, 6.93]], "W": [[1.19, 6.17, 8.53], [8.06, 2.33, 10.52], [10.95, 0.88, 4.05], [3.34, 6.59, 7.19], [7.49, 9.68, 12.16], [8.87, 0.25, 9.04], [11.57, 11.17, 2.57], [3.58, 4.79, 2.96], [0.39, 1.64, 9.34], [10.63, 2.27, 8.84], [11.46, 11.64, 12.64], [8.82, 12.15, 11.63], [0.03, 6.24, 6.17], [2.96, 11.06, 11.4], [3.33, 11.52, 3.61], [7.78, 7.1, 4.09], [6.68, 4.55, 10.03], [10.93, 11.19, 4.97], [0.34, 10.13, 11.17], [2.7, 3.07, 1.28], [7.4, 7.87, 10.23], [12.26, 8.72, 5.29], [1.79, 5.97, 11.03], [9.47, 10.28, 1.06], [10.98, 5.56, 8.01], [9.31, 5.29, 3.05], [5.25, 3.42, 4.36], [7.43, 1.38, 0.13]], "Zr": [[0.24, 1.08, 1.94], [12.16, 4.34, 10.16], [1.34, 9.24, 3.16], [1.44, 6.03, 1.34], [6.11, 1.16, 8.74], [8.06, 2.45, 3.31], [12.07, 8.47, 8.27], [6.58, 5.37, 2.41], [1.43, 11.16, 1.17], [5.79, 12.73, 3.12], [4.46, 6.41, 9.77], [7.61, 4.58, 5.37], [5.15, 6.47, 5.13], [5.19, 2.72, 11.47], [12.29, 7.33, 10.93], [11.4, 5.41, 0.35], [6.79, 11.56, 6.51], [0.87, 0.29, 11.63], [5.74, 1.48, 5.87], [9.97, 8.77, 3.43], [3.83, 11.76, 6.51], [9.76, 10.66, 7.34], [10.72, 1.83, 11.69], [2.1, 6.76, 4.34], [2.31, 8.44, 12.57], [8.45, 11.45, 3.8], [11.33, 12.01, 9.71], [0.93, 11.89, 4.74], [11.76, 6.4, 3.34], [2.29, 8.7, 9.51], [5.41, 2.73, 1.64], [7.64, 8.93, 6.04], [3.6, 0.51, 0.64], [9.29, 5.74, 10.41], [2.48, 1.51, 6.99], [9.14, 7.28, 0.7], [7.38, 10.45, 9.28], [1.54, 11.6, 8.66], [9.68, 0.43, 1.55], [5.84, 12.27, 11.47], [6.5, 6.54, 12.32], [8.96, 0.93, 6.08], [3.91, 5.29, 12.65], [8.49, 3.58, 7.94], [2.77, 4.27, 5.87], [4.95, 8.87, 7.72], [0.7, 3.99, 3.43], [8.4, 3.96, 0.18], [4.82, 9.48, 4.59], [3.31, 0.86, 9.96], [4.97, 9.13, 11.11], [12.01, 8.73, 0.83], [2.0, 9.07, 6.33], [0.22, 3.55, 7.29], [7.01, 9.03, 2.22], [5.24, 4.06, 7.52], [4.31, 7.49, 2.08], [10.66, 3.63, 5.29], [11.91, 0.59, 6.91], [2.71, 3.8, 9.34], [4.55, 10.46, 1.19], [10.78, 3.16, 2.04], [7.16, 6.41, 7.87], [10.08, 9.4, 10.94], [9.94, 6.9, 5.98], [1.06, 3.29, 12.18], [3.05, 1.6, 3.7]]}}, "density": {"method": "The volume that VASP's r²SCAN gave after the learned potential's quench.", "known_error": "Against 31 measured amorphous metals it was 3% high on average, and its root-mean-square error in a change was 9%.", "g_per_cm3": 9.11}, "resistivity": {"method": "Calculated by the Kubo–Greenwood formula, in r²SCAN without spin, by our plane-wave PAW DFT code, at 500 eV on a shifted 3×3×3 mesh. The formula's delta function is broadened to a half-width of 0.1 eV at 1/e of its height. The conductivity is averaged over the axes. The structure is VASP's relaxed one, with no thermal motion, so the temperature enters only by the Fermi function. Spin–orbit coupling, localisation beyond the cell, and a real sample's impurities, voids and surfaces are left out.", "known_error": "It narrowly missed our bar on 93 measured amorphous metals with under 40% of Mn, Fe and Co. It was about 10% low on average, and the root-mean-square error of the logarithm was 26% (32% among films), against 53% for one constant. By a split made afterwards, the 71 that are based on transition metals give 21% against 28%, with 83% of clearly different pairs in the right order, where our bar is 85%. All ten that measure over 300 µΩ cm came out at 0.4 to 0.7 of that. Only one of the 93 held nitrogen, and none was a boride or phosphide of an early transition metal.", "at_300_k_microohm_cm": 151.0, "at_other_broadenings_microohm_cm": {"0.05 eV": 151.0, "0.2 eV": 149.0, "0.4 eV": 143.0}, "notes_on_the_results": {"cautions": ["Among the checked alloys that were calculated at 100 to 200 µΩ cm, one constant did as well as this method (22%), so a small difference from another such alloy may not be real."]}}, "density_of_states": {"method": "Our sums over the same levels, in r²SCAN without spin, by our plane-wave PAW DFT code, each broadened by exp(−x²/s²) with s = 0.15 eV, and counting both spins.", "known_error": "It wasn't checked against measurements. A measured Sommerfeld coefficient is larger than the bare one, by the electrons' coupling to vibrations and spins.", "at_the_fermi_level_per_ev_and_atom": 0.96}, "run_times": ["r²SCAN ground state and Kubo–Greenwood sums in our DFT code (100 atoms): 377 s on 16 vCPUs (AMD EPYC)."]}